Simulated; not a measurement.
{"formula": "CaAgF5", "space_group": "P-1", "property": "magnetic ground state among collinear orders", "method": {"name": "r²SCAN", "program": "dft", "known_error": "On insulators without a U in our tests, it told rightly whether a magnet has a net moment or is an antiferromagnet in 124 of 135, missed measured ordered moments by 0.4 μB on average, and gave an order to 9 of 22 that really have none. Its competing phases and elements may have used any of our builds. Put on one zero, their energies agreed within 0.13 meV per atom in nine of ten, but about one magnetic run in fifty ended in another state."}, "notes": ["In our tests on oxides and fluorides of Cu or Ag that is beyond divalent, the gap in r²SCAN was typically 45 to 65% narrower than HSE06's, which may itself be too wide."], "structure": {"cell": {"a": 4.184, "b": 5.984, "c": 8.585, "alpha": 97.78, "beta": 97.35, "gamma": 107.8}, "sites": [["Ag", "1a", 0, 0, 0], ["Ag", "1b", 0, 0, 0.5], ["Ca", "2i", 0.0056, 0.4837, 0.2456], ["F", "2i", 0.1113, 0.7233, 0.0453], ["F", "2i", 0.1647, 0.3356, 0.4871], ["F", "2i", 0.1852, 0.9522, 0.8087], ["F", "2i", 0.2801, 0.8955, 0.3644], ["F", "2i", 0.4609, 0.4089, 0.1917]], "relaxed_in": "r²SCAN", "starting_structure": "a calculated one from the Alexandria database"}, "values": {"magnetic_order": "none", "kind_of_order_is_decided_in_this_method": true, "net_moment_μB_per_formula_unit": 0.0}, "ground_state": {"method": "r²SCAN", "program": "dft", "energy_above_hull_meV_per_atom": 60}, "notes_on_the_results": {"notes": ["No moments survive from a start with parallel spins."]}}